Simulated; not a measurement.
{"formula": "MgZr4O9", "space_group": "C2/m", "property": "Seebeck coefficient against doping and temperature", "of": {"carriers": "holes"}, "method": {"name": "Boltzmann equation at a constant relaxation time, on r²SCAN's bands with spin–orbit coupling", "program": "The DFT code and BoltzTraP2 26.3.1", "known_error": "In our only tests with gaps over 1 eV in r²SCAN, on three oxides and TiCoSb, whose gaps reach 2.2 eV, it fell short of all 14 measured coefficients, typically by a third. Our checks add no k-points between the lines that a note describes, so a value can occasionally be off by several times what they show, above all where many bands cross near an edge, as in a supercell."}, "notes": ["Each mass is that of one parabolic band with as many holes and the same conductivity or Seebeck coefficient.", "While one sign of carrier conducts, the coefficient depends on how the relaxation time changes with energy, and not on its length. The second set of values has scattering in proportion to the density of states, which in doped crystals missed measurements by more, nearly always falling short, and sometimes had the wrong sign.", "Doping only moves the Fermi level in the static crystal's bands, which is crude at 10²¹ per cm³. Phonon drag and polarons are left out, and whether the crystal can be so doped or so heated isn't calculated.", "The remaining notes are on the crystal's structure and ground state.", "The gap in r²SCAN is typically 20 to 30% too narrow, by our tests."], "caution": "Some of these results are doubtful; see the notes after them.", "structure": {"cell": {"a": 32.286, "b": 3.423, "c": 5.978, "beta": 91.38}, "sites": [["Mg", "2a", 0, 0, 0], ["Mg", "2d", 0, 0.5, 0.5], ["Zr", "4i", 0.0793, 0, 0.679], ["Zr", "4i", 0.1874, 0, 0.3978], ["Zr", "4i", 0.2937, 0, 0.1156], ["Zr", "4i", 0.4003, 0, 0.8212], ["O", "4i", 0.0169, 0, 0.7016], ["O", "4i", 0.0653, 0, 0.0602], ["O", "4i", 0.1226, 0, 0.3966], ["O", "4i", 0.179, 0, 0.7609], ["O", "4i", 0.2289, 0, 0.1201], ["O", "4i", 0.2857, 0, 0.4776], ["O", "4i", 0.3349, 0, 0.8364], ["O", "4i", 0.3946, 0, 0.1773], ["O", "4i", 0.4391, 0, 0.5491]], "relaxed_in": "r²SCAN", "starting_structure": "a calculated one from the Alexandria database"}, "values": {"net_doping_per_cm3": [1e+18, 1e+19, 1e+20, 1e+21], "seebeck_coefficient_microvolt_per_K": {"300 K": [630, 432, 236, 63], "600 K": [728, 530, 333, 150], "900 K": [827, 629, 432, 256]}, "seebeck_coefficient_with_scattering_by_density_of_states_microvolt_per_K": {"300 K": [589, 391, 192, -5], "600 K": [677, 479, 280, 87], "900 K": [743, 545, 347, 163]}, "seebeck_coefficient_by_axis_microvolt_per_K": {"best conducting": {"300 K": [611, 413, 216, 76], "600 K": [703, 504, 307, 163], "900 K": [844, 646, 449, 271]}, "second": {"300 K": [652, 454, 258, 42], "600 K": [744, 546, 348, 118], "900 K": [780, 582, 385, 205]}, "third": {"300 K": [null, null, null, null], "600 K": [null, null, null, null], "900 K": [null, null, null, null]}}, "conductivity_over_relaxation_time_1e18_per_ohm_m_s": {"300 K": [0.0027, 0.027, 0.25, 1.2], "600 K": [0.001, 0.01, 0.099, 0.72], "900 K": [0.00074, 0.0074, 0.073, 0.65]}, "conductivity_over_relaxation_time_by_axis_1e18_per_ohm_m_s": {"best conducting": {"300 K": [0.0048, 0.048, 0.42, 1.8], "600 K": [0.0015, 0.015, 0.15, 1.1], "900 K": [0.0011, 0.011, 0.11, 1.0]}, "second": {"300 K": [0.0033, 0.033, 0.31, 1.7], "600 K": [0.0014, 0.014, 0.14, 0.98], "900 K": [0.00094, 0.0094, 0.092, 0.75]}, "third": {"300 K": [null, null, null, null], "600 K": [null, null, null, null], "900 K": [null, null, null, null]}}, "fermi_level_below_the_valence_band_top_eV": {"300 K": [-0.15, -0.09, -0.03, 0.05], "600 K": [-0.36, -0.25, -0.12, 0.01], "900 K": [-0.59, -0.41, -0.23, -0.04]}, "conductivity_mass_in_electron_masses": {"300 K": [10, 10, 11, 23], "600 K": [27, 27, 28, 39], "900 K": [38, 38, 38, 44]}, "seebeck_mass_in_electron_masses": {"300 K": [2.9, 2.9, 2.8, 2.1], "600 K": [3.1, 3.1, 3.1, 3.0], "900 K": [4.4, 4.4, 4.5, 5.1]}, "highest_power_factor_over_relaxation_time_1e10_W_per_m_K2_s": {"300 K": 1.4, "600 K": 1.7, "900 K": 4.2}, "doping_at_that_power_factor_per_cm3": {"300 K": 2e+20, "600 K": 6e+20, "900 K": 1e+21}, "seebeck_coefficient_at_that_power_factor_microvolt_per_K": {"300 K": 192, "600 K": 192, "900 K": 256}, "gap_of_these_bands_eV": 4.28}, "ground_state": {"method": "r²SCAN", "program": "dft", "energy_above_hull_meV_per_atom": 64, "magnetic_order": "none"}, "notes_on_the_results": {"notes": ["The holes are so heavy that they may hop rather than move in bands, which the calculation assumes.", "The bands have a gap of 4.28 eV, against a gap of 4.28 eV without spin–orbit coupling.", "The sums count the calculated bands' states within 1.2 eV of the band edges, with BoltzTraP2's limit on the Fermi function's argument (fd._FD_XMAX) set to 60. For the second set, our script finds the mean squared velocity at each energy in bins of 0.005 meV, on up to eight randomly shifted k-meshes.", "BoltzTraP2 interpolated the bands from 384 k-points that symmetry leaves distinct, and misses further points near the edges by about 2 meV. The crystal's lattice planes lie up to 16.1 Å apart, so each k-point near a band edge was put on a line of 16 across the zone, at right angles to those planes. As a check, the sums were repeated with lines of half as many, and with a Fourier series that is smoother from one line to the next, each time with other random shifts. That changes the given tables of Seebeck coefficients and conductivities by 3% or less, with a coefficient's size taken as at least 86 μV/K and at most 500. Any that it changes by over 5%, or doesn't give, is null, as is an axis's coefficient wherever its conductivity is. So is any mass or power factor that rests on one, or itself changes by over 10%, or whose best doping isn't settled.", "The values without an axis are for grains of all orientations side by side. In so low a symmetry the axes are the conductivity's principal ones, which are found anew at each doping and temperature. It can conduct under 5% as well along the third as it does at best, so the coefficient there is of little use.", "The highest power factor is sought among the dopings of 10¹⁷ to 10²¹ per cm³ that give the coefficient the carriers' own sign, and leave the Fermi level within 0.5 eV of the gap. At 900 K it is still rising at one of those limits."]}, "run_times": {"this_property": ["r²SCAN+SOC single point with band energies, 2 runs (28 atoms, 49 k-points): 46 s (bands at 55 k-points) and 49 s (bands at 43 k-points) on 16 vCPUs (AMD EPYC).", "r²SCAN+SOC single point with band energies, 2 runs (28 atoms, 49 k-points, bands at 166 k-points): 87 s to 1.9 min each on 16 vCPUs (Intel Xeon).", "BoltzTraP2, band interpolation and Boltzmann transport, 3 runs (28 atoms, 28 bands): from 30 s (196 irreducible k-points) to 64 s (384 irreducible k-points) on 4 vCPUs (AMD EPYC), summing to 2.6 min.", "Together these used 90 vCPU-minutes."]}}